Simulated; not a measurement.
{"formula": "Zr2Pd9Ga", "space_group": "P4/mmm", "property": "plasma frequency and Fermi velocity", "method": {"name": "r²SCAN", "program": "The DFT code and BoltzTraP2 26.3.1", "known_error": "In our tests on 28 metals, its plasma frequencies missed the measured ones by 13% in the median and were mostly too high, most of all in the magnets Fe and FeSn, at 1.7 and 2.6 times the measured."}, "notes": ["BoltzTraP2 interpolated the bands from 300 irreducible k-points. The sums over the Fermi surface are at 300 K, without spin–orbit coupling. The plasma frequency is Drude's, unscreened. All electrons are taken to have one mean free path λ, which isn't calculated. Correlations that make electrons heavier are left out."], "values": {"plasma_frequency_eV": 2.96, "rms_fermi_velocity_1e5_m_per_s": 5.2, "resistivity_times_mean_free_path_1e-16_ohm_m2": 31.2, "lowest_plasma_frequency_eV": 2.72, "highest_plasma_frequency_eV": 3.07, "resistivity_times_mean_free_path_along_best_axis_1e-16_ohm_m2": 28.4, "resistivity_times_mean_free_path_along_worst_axis_1e-16_ohm_m2": 38.6}, "structure": {"cell": {"a": 3.975, "c": 11.815}, "sites": [["Zr", "2g", 0, 0, 0.3268], ["Pd", "1c", 0.5, 0.5, 0], ["Pd", "2e", 0, 0.5, 0.5], ["Pd", "2h", 0.5, 0.5, 0.3306], ["Pd", "4i", 0, 0.5, 0.1619], ["Ga", "1a", 0, 0, 0]], "relaxed_in": "r²SCAN", "starting_structure": "a calculated one from the Alexandria database"}, "ground_state": {"method": "r²SCAN", "program": "dft", "energy_above_hull_meV_per_atom": 0, "magnetic_order": "none"}, "notes_on_the_results": {"notes": ["The plasma frequency is 3.07 eV in the ab plane and 2.72 along c, with a root mean square of 2.96. On their own k-mesh, these sums have 0.19 states per eV and atom at the Fermi level.", "The resistivity times λ is 28.4 × 10⁻¹⁶ Ω m² in the ab plane and 38.6 along c, with a harmonic mean of 31.2."]}, "run_times": {"this_property": ["r²SCAN single point with band energies (12 atoms, 256 k-points, bands at 56 k-points): 25 s on 4 vCPUs (AMD EPYC).", "r²SCAN single point with band energies, 4 runs (12 atoms, 256 k-points): from 13 s (bands at 126 k-points) to 24 s (bands at 320 k-points) on 16 vCPUs (AMD EPYC), summing to 72 s.", "BoltzTraP2, band interpolation and Boltzmann transport, 3 runs (12 atoms): from 4 s (8 bands, 56 irreducible k-points) to 6 s (9 bands, 300 irreducible k-points) on 4 vCPUs (Intel Xeon), summing to 15 s.", "Together these used 22 vCPU-minutes."]}}